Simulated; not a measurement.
{"formula": "MoNi5Zn4", "space_group": "P4/mmm", "property": "optical response and colour of a metal", "method": {"name": "r²SCAN", "program": "dft", "known_error": "In our tests on 21 metals, its reflectance near 633 nm missed the measured one by 4 percentage points in the median, but by 19 to 28 in copper, TiN and AuAl₂, and in an earlier test by 38 in VN."}, "notes": ["The spectrum is that of independent particles, without local fields or spin–orbit coupling. The free electrons' damping isn't calculated, but taken as 0.1 eV. The transitions between bands are smeared by 0.1 eV, and their lifetimes, which would smooth peaks and dips, are left out.", "A reflectance is a flat surface's at normal incidence, and the colour is that of its mirror reflection in daylight. They and ε are means over polarisations. The film is free-standing and has that mean ε, and the sunlight is AM1.5G. The sphere is far smaller than the wavelength, and a value for a range is a mean over photon energy.", "The lowest plasmon is taken as the first energy at which ε₁ rises through zero with an ε₂ under 2, or under 5 if that zero is sharp. The strongest peak of energy loss can lie far higher. Over 8 eV ε₁ often grazes zero, so the plasmon can be many eV wide, and another zero could have counted. Its energy hasn't been tested against measurement."], "structure": {"cell": {"a": 2.656, "c": 16.759}, "sites": [["Mo", "1a", 0, 0, 0], ["Ni", "1d", 0.5, 0.5, 0.5], ["Ni", "2h", 0.5, 0.5, 0.1092], ["Ni", "2h", 0.5, 0.5, 0.305], ["Zn", "2g", 0, 0, 0.208], ["Zn", "2g", 0, 0, 0.4026]], "relaxed_in": "r²SCAN", "starting_structure": "a calculated one from the Alexandria database"}, "values": {"unscreened_plasma_energy_of_free_electrons_eV": 4.96, "least_unscreened_plasma_energy_over_polarisations_eV": 4.87, "polarisation_of_plasmon_and_onset": "none, as they are those of the mean ε", "lowest_plasmon_eV": 13.75, "interband_onset_eV": null, "reflectance_percent": {"450 nm": 49, "550 nm": 60, "633 nm": 63, "650 nm": 63}, "permittivity_at_633_nm": {"ε1": -7.8, "ε2": 21}, "interband_ε2": {"0.5 eV": 84, "0.75 eV": 65, "1 eV": 34, "1.25 eV": 31, "1.5 eV": 24, "2 eV": 20, "3 eV": 11, "5 eV": 8.3}, "plasmonic_quality_−ε1/ε2_at_633_nm": 0.37, "colour_CIELAB": {"L*": 82, "a*": -1, "b*": 10, "C*": 10}, "sunlight_absorbed_by_an_opaque_piece_percent": 36, "daylight_through_a_10_nm_film_percent": 26, "width_of_hyperbolic_range_eV": 0.0, "absorption_of_a_small_sphere_in_water_um2_per_um3": {"400 to 700 nm": 18, "700 to 1350 nm": 4.5}, "mean_interband_ε2_from_800_to_2500_nm": 45}, "ground_state": {"method": "r²SCAN", "program": "dft", "energy_above_hull_meV_per_atom": 11, "magnetic_order": "none"}, "notes_on_the_results": {"notes": ["The free electrons' plasma energy is 4.96 eV (4.9 across c and 5.1 along c). The mean ε₁ first rises through zero at 3.20 eV, but with an ε₂ of 11 that is too damped to count as a plasmon. The lowest zero that is sharp, or has little loss, is the plasmon at 13.75 eV.", "Up to 8 eV, the mean ε₂ of the transitions between bands has a local peak of 17 at 4.2 eV. It is already over 1 at 0.3 eV, the lowest energy that is looked at, so no onset is given. A clear window, in which it stays under 1 just above the plasmon, is looked for only where the plasmon lies under 5 eV.", "Between 0.5 and 5 eV, a small sphere of it in water absorbs with its most prominent peak at 3.40 eV, where its cross-section for each volume is 29 μm² per μm³ and ε is 0.74 + 10i. By 5 eV that cross-section has risen further, to 64. The sphere's plasmon needs ε₁ near −3.5 and a small ε₂.", "From 3.58 eV to 4.16 eV, ε₁ is negative for one polarisation and positive for another. But to count as hyperbolic it has to be larger in size than ε₂ in both, and no such range is 0.05 eV wide. Within that stretch it comes nearest at 4.09 eV, where ε is 3.1 + 18i across c and −2.6 + 14i along c."]}, "run_times": {"this_property": ["r²SCAN single point with independent-particle optics (10 atoms, 512 k-points, 128-point k-mesh for the optics, 147 bands, k·p interpolation between the k-points): 1.8 min on 4 vCPUs (AMD EPYC)."]}}